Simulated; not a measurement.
{"series": "infrared bands: dissociative adsorption, as the site's atoms change (reaction: SiH₃Cl(g) → SiH₃* + Cl*; crystal: Si; face: (001)-2×1; cover of the other sites: H; site: the two atoms of one dimer)", "what_changes": "the site's atoms", "about": "These values are gathered from the members' own records, and the series may have further members that aren't given here. A pair of members is compared in the methods that have both. The methods disagree on it if two put it in opposite orders, each by more than any stated margin, and it's otherwise too close to tell if one is within that margin. Signs are counted likewise. A percentage is null where the mean size is within the margin. Agreement between methods doesn't show that they're right.", "quantities": [{"quantity": "the harmonic wavenumber of the mean M–H stretch of MH₃, after the step, in cm⁻¹", "methods_and_checks": ["Plane-wave PAW DFT on slabs in VASP 6.6.1, with each method's force constants at its own minimum, for the atoms around the named group alone. In the quantity's name, M stands for an added group's central atom, A for one of the face's own atoms other than C, N, O or a chalcogen, and Hal for a halogen. A mean is over r²SCAN+rVV10's modes of that motion, by our code's assignment, whatever their phase or intensity, so neither it nor a highest mode need be where a member's band peaks. The other methods' modes are matched to those. Anharmonicity, which these values lack, lowers a stretch of H by about 4%, or more if it's hydrogen-bonded. Against 31 measured bands of groups on semiconductors, r²SCAN+rVV10's wavenumbers (with anharmonicity for stretches of H, and otherwise harmonic) are a median 0.6% off, or 12 cm⁻¹, with 12 too high. 30 are within 6%, and the worst is 7% off. Of 23 differences of 20 cm⁻¹ or more between like bands, 23 have the right sign, and their median error is 30%. That passed our marks, which were a median of 2.5%, nine in ten within 6%, four signs in five, and differences to 50%."], "members": [{"member": "at the two atoms of one dimer (bare Ge and bare Ge)", "note": "Here it's the mean Si–H stretch of SiH₃ on Ge.", "r²SCAN+rVV10": 2220.0, "rev-vdW-DF2": 2150.0, "PBEsol": 2151.0}, {"member": "at the two atoms of one dimer (bare Si and bare Si)", "note": "Here it's the mean Si–H stretch of SiH₃ on Si.", "r²SCAN+rVV10": 2210.0, "rev-vdW-DF2": 2142.0, "PBEsol": 2145.0}], "agreement": {"margin": 10.0, "all methods": {"on_each_member's_sign": {"agree": 2, "disagree": 0}, "on_each_pair's_order": {"agree": 0, "disagree": 0, "too_close_to_tell": 1}}, "rev-vdW-DF2 against r²SCAN+rVV10": {"on_each_member's_sign": {"agree": 2, "disagree": 0}, "on_each_pair's_order": {"agree": 0, "disagree": 0, "too_close_to_tell": 1}, "mean_difference": -69.0, "mean_absolute_difference_as_percent_of_the_mean_size": 3.1, "mean_absolute_difference_in_changes_between_members_as_percent_of_their_mean_size": null}, "PBEsol against r²SCAN+rVV10": {"on_each_member's_sign": {"agree": 2, "disagree": 0}, "on_each_pair's_order": {"agree": 0, "disagree": 0, "too_close_to_tell": 1}, "mean_difference": -67.0, "mean_absolute_difference_as_percent_of_the_mean_size": 3.0, "mean_absolute_difference_in_changes_between_members_as_percent_of_their_mean_size": null}}}, {"quantity": "the harmonic wavenumber of the mean umbrella of MH₃, after the step, in cm⁻¹", "methods_and_checks": ["Plane-wave PAW DFT on slabs in VASP 6.6.1, with each method's force constants at its own minimum, for the atoms around the named group alone. In the quantity's name, M stands for an added group's central atom, A for one of the face's own atoms other than C, N, O or a chalcogen, and Hal for a halogen. A mean is over r²SCAN+rVV10's modes of that motion, by our code's assignment, whatever their phase or intensity, so neither it nor a highest mode need be where a member's band peaks. The other methods' modes are matched to those. Anharmonicity, which these values lack, lowers a stretch of H by about 4%, or more if it's hydrogen-bonded. Against 31 measured bands of groups on semiconductors, r²SCAN+rVV10's wavenumbers (with anharmonicity for stretches of H, and otherwise harmonic) are a median 0.6% off, or 12 cm⁻¹, with 12 too high. 30 are within 6%, and the worst is 7% off. Of 23 differences of 20 cm⁻¹ or more between like bands, 23 have the right sign, and their median error is 30%. That passed our marks, which were a median of 2.5%, nine in ten within 6%, four signs in five, and differences to 50%."], "members": [{"member": "at the two atoms of one dimer (bare Ge and bare Ge)", "note": "Here it's the mean umbrella of SiH₃ on Ge.", "r²SCAN+rVV10": 849.0, "rev-vdW-DF2": 820.0, "PBEsol": 796.0}, {"member": "at the two atoms of one dimer (bare Si and bare Si)", "note": "Here it's the mean umbrella of SiH₃ on Si.", "r²SCAN+rVV10": 856.0, "rev-vdW-DF2": 828.0, "PBEsol": 801.0}], "agreement": {"margin": 10.0, "all methods": {"on_each_member's_sign": {"agree": 2, "disagree": 0}, "on_each_pair's_order": {"agree": 0, "disagree": 0, "too_close_to_tell": 1}}, "rev-vdW-DF2 against r²SCAN+rVV10": {"on_each_member's_sign": {"agree": 2, "disagree": 0}, "on_each_pair's_order": {"agree": 0, "disagree": 0, "too_close_to_tell": 1}, "mean_difference": -28.5, "mean_absolute_difference_as_percent_of_the_mean_size": 3.3, "mean_absolute_difference_in_changes_between_members_as_percent_of_their_mean_size": null}, "PBEsol against r²SCAN+rVV10": {"on_each_member's_sign": {"agree": 2, "disagree": 0}, "on_each_pair's_order": {"agree": 0, "disagree": 0, "too_close_to_tell": 1}, "mean_difference": -54.0, "mean_absolute_difference_as_percent_of_the_mean_size": 6.3, "mean_absolute_difference_in_changes_between_members_as_percent_of_their_mean_size": null}}}, {"quantity": "the harmonic wavenumber of the highest heavy-atom stretch of MH₃, after the step, in cm⁻¹", "methods_and_checks": ["Plane-wave PAW DFT on slabs in VASP 6.6.1, with each method's force constants at its own minimum, for the atoms around the named group alone. In the quantity's name, M stands for an added group's central atom, A for one of the face's own atoms other than C, N, O or a chalcogen, and Hal for a halogen. A mean is over r²SCAN+rVV10's modes of that motion, by our code's assignment, whatever their phase or intensity, so neither it nor a highest mode need be where a member's band peaks. The other methods' modes are matched to those. Anharmonicity, which these values lack, lowers a stretch of H by about 4%, or more if it's hydrogen-bonded. Against 31 measured bands of groups on semiconductors, r²SCAN+rVV10's wavenumbers (with anharmonicity for stretches of H, and otherwise harmonic) are a median 0.6% off, or 12 cm⁻¹, with 12 too high. 30 are within 6%, and the worst is 7% off. Of 23 differences of 20 cm⁻¹ or more between like bands, 23 have the right sign, and their median error is 30%. That passed our marks, which were a median of 2.5%, nine in ten within 6%, four signs in five, and differences to 50%."], "members": [{"member": "at the two atoms of one dimer (bare Ge and bare Ge)", "note": "Here it's the highest heavy-atom stretch of SiH₃ on Ge.", "r²SCAN+rVV10": 354.0, "rev-vdW-DF2": 339.0, "PBEsol": 345.0}, {"member": "at the two atoms of one dimer (bare Si and bare Si)", "note": "Here it's the highest heavy-atom stretch of SiH₃ on Si.", "r²SCAN+rVV10": 474.0, "rev-vdW-DF2": 460.0, "PBEsol": 462.0}], "agreement": {"margin": 10.0, "all methods": {"on_each_member's_sign": {"agree": 2, "disagree": 0}, "on_each_pair's_order": {"agree": 1, "disagree": 0}}, "rev-vdW-DF2 against r²SCAN+rVV10": {"on_each_member's_sign": {"agree": 2, "disagree": 0}, "on_each_pair's_order": {"agree": 1, "disagree": 0}, "mean_difference": -14.5, "mean_absolute_difference_as_percent_of_the_mean_size": 3.5, "mean_absolute_difference_in_changes_between_members_as_percent_of_their_mean_size": 0.8}, "PBEsol against r²SCAN+rVV10": {"on_each_member's_sign": {"agree": 2, "disagree": 0}, "on_each_pair's_order": {"agree": 1, "disagree": 0}, "mean_difference": -10.5, "mean_absolute_difference_as_percent_of_the_mean_size": 2.5, "mean_absolute_difference_in_changes_between_members_as_percent_of_their_mean_size": 2.5}}}]}